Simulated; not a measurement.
{"reaction": "AlMe2(NMe2) → AlHMe2 + MeN=CH2", "what": "β-Hydride elimination from NMe2 in (dimethylamido)dimethylaluminium, in the gas", "ligands": {"Me": "methyl", "NMe2": "dimethylamido"}, "about": "Each species is calculated as one uncharged molecule in vacuum, in its lowest form found, whatever its form in a real solid, liquid or vapour. Molecules are chosen to fill series, and some have never been made.", "series": ["β-Hydride elimination from NMe2 in MMe2(NMe2), in the gas", "β-Hydride elimination from X in AlMe2X, in the gas", "β-Hydride elimination from NMe2 in Al(NMe2)Z2, in the gas"], "method": {"program": "The DFT code, in Gaussian basis sets, with all electrons and scalar relativity (X2C).", "structures": "Shapes, conformers and spins were searched with the learned potential OrbMol-v2. The lowest few of each spin were then relaxed in PBE0-D3(BJ), which also gave the harmonic vibrations. That used x2c-TZVPPall on C and H, and the energies' basis on other atoms.", "energies": "Single points on those structures, each with a search for lower electronic states, in x2c-TZVPPall (quadruple zeta from K on) with added diffuse functions, and with no counterpoise correction. Open shells are unrestricted, and so is a singlet where that lowers it. Each species has the spin that is lowest in ωB97M-V, which is the main method. ωB97M(2) is a double hybrid.", "CCSD(T)": "On restricted Hartree–Fock orbitals, in x2c-TZVPPall, plus MP2's change on going to x2c-QZVPPall with added diffuse functions. Hf to Hg instead have cc-pwCVTZ-PP and cc-pwCVQZ-PP, with core potentials. The valence is correlated, with any shells just under it, and the rest is frozen. It isn't extrapolated to a complete basis.", "thermal_terms": "An ideal gas at 1 bar, of rigid rotors with PBE0-D3(BJ)'s unscaled harmonic vibrations. The entropy of modes under about 100 cm⁻¹ is damped by Grimme's formula. Only one conformer counts, so entropies and free energies of floppy molecules are rough. All the methods share these terms, and the spin–orbit shift.", "charges_and_bond_orders": "Intrinsic charges and spin populations come from the DFT code's own form of intrinsic atomic orbitals, and bond orders are Wiberg–Mayer indices in similar orbitals.", "spin_orbit_coupling": "Only degenerate radicals' first-order lowering is counted, from their PBE0 orbitals, or for a free atom from the DFT code's built-in PBE atom."}, "check_against_measurements": "This kind of step is unchecked, as the check had no such case. On 16 measured enthalpies of reductive elimination (of H2, CH4, SiH4 or a halogen, mostly from groups 13 and 14), ωB97M-V is off by a mean of 11 kJ/mol (3.7%), and passes the marks that were set beforehand.", "check_of_the_search": "Of 139 random reactions that were searched again, with 2.5 times the effort and other random starts, 0 of 263 species and 2 of 32 saddles came out over 4 kJ/mol lower. The largest fall in a barrier was 41 kJ/mol (13%). The reaction enthalpies moved by a mean of 0.1 kJ/mol (0.04%). That leaves out 1 whose repeat hadn't ended.", "products_less_reactants": {"enthalpy_at_298_K_kJ_per_mol": {"ωB97M-V": 188.7, "PBE0-D3(BJ)": 197.1, "r²SCAN-D4": 194.1, "ωB97M(2)": 188.4, "CCSD(T)": 186.7}, "agreement": "The 5 values agree on its sign. They span 10 kJ/mol, or 6% of ωB97M-V's.", "its_parts_kJ_per_mol": {"ωB97M-V electronic energy": 208.4, "spin–orbit shift": 0.0, "PBE0-D3(BJ) zero-point energy": -21.5, "heating to 298 K": 1.8}, "PBE0-D3(BJ)_entropy_at_298_K_J_per_mol_K": 172, "ωB97M-V_Gibbs_energy_at_1_bar_kJ_per_mol": {"298 K": 137, "500 K": 102, "700 K": 67}, "D3(BJ)_dispersion's_part_of_PBE0's_value_kJ_per_mol": 11.0}, "barrier": {"path": "One step, in the reactant's spin, in which a hydrogen moves from the ligand's β carbon to the centre, through a four-membered ring. No other mechanism was searched, and one may be faster.", "search": "It's the lowest found in 16 tries with the learned potential OrbMol-v2, refined in PBE0-D3(BJ). Only the potential's own saddle, which lies close by, was followed downhill to both sides.", "check_against_measurements": "This reaction counts as unchecked, as the check had too few cases like it. A check on 9 measured activation energies (of β-hydride elimination from alkyls of B, Al and Ga, and of the decay of SiH4, Si2H6 and GeH4) missed its marks, as only 5 gave a saddle in PBE0. With ωB97M-V added for such saddles, 9 of the same cases give one, and ωB97M-V is off by a mean of 10 kJ/mol (6.3%), and most on Si2H6, whose saddle lies under its products. Its changes between like molecules are 83% off, and too few are clear for a verdict.", "notes": ["In enthalpy the saddle lies below the separate products, so parting those takes more than this barrier."], "from_the_separate_reactants_to_the_saddle_without_tunnelling": {"enthalpy_at_298_K_kJ_per_mol": {"ωB97M-V": 163.6, "PBE0-D3(BJ)": 158.0, "r²SCAN-D4": 146.6, "ωB97M(2)": 166.8, "CCSD(T)": 165.2}, "agreement": "The 5 values agree on its sign. They span 20 kJ/mol, or 12% of ωB97M-V's.", "its_parts_kJ_per_mol": {"ωB97M-V electronic energy": 179.1, "spin–orbit shift": 0.0, "PBE0-D3(BJ) zero-point energy": -13.6, "heating to 298 K": -1.8}, "PBE0-D3(BJ)_entropy_at_298_K_J_per_mol_K": -3, "ωB97M-V_Gibbs_energy_at_1_bar_kJ_per_mol": {"298 K": 165, "500 K": 164, "700 K": 164}, "D3(BJ)_dispersion's_part_of_PBE0's_value_kJ_per_mol": -1.8}, "saddle_in_PBE0-D3(BJ)": {"imaginary_wavenumber_cm⁻¹": 401, "breaking": [{"bond": "C–H", "length_Å": 1.888, "order": 0.21}, {"bond": "Al–N", "length_Å": 2.021, "order": 0.42}], "forming": [{"bond": "Al–H", "length_Å": 1.696, "order": 0.56}], "moving_hydrogen's_intrinsic_charge_e": -0.22, "centre's_intrinsic_charge_e": 1.0, "atoms_Å": "Al 0.000 0.000 0.000; C -0.868 -0.758 -1.581; H -1.187 0.009 -2.292; H -0.203 -1.440 -2.119; H -1.759 -1.328 -1.300; C 0.555 -1.000 1.594; H 1.074 -0.378 2.326; H 1.237 -1.806 1.310; H -0.303 -1.463 2.092; C -0.239 2.277 -0.024; N -1.048 1.571 0.721; C -1.003 1.820 2.152; H 1.208 1.123 -0.398; H 0.399 3.066 0.378; H -0.394 2.285 -1.099; H -1.720 2.605 2.404; H -1.287 0.921 2.696; H -0.011 2.135 2.497"}}, "rates": {"method": "Transition-state theory for this one path, with no tunnelling or recrossing. It's capped where the step or its reverse would outrun the collisions of hard spheres 5 Å across. It's the forward rate alone, in the high-pressure limit, so a small molecule at a reactor's pressure can be far slower, and a surface far faster. The rates aren't checked against measurements, and an error of 10 kJ/mol changes one 8-fold at 300 °C. The methods share their entropies, whose error can be tenfold too, and isn't in the spread.", "200 °C": {"log10_of_the_rate_per_s": {"ωB97M-V": -5.1, "PBE0-D3(BJ)": -4.5, "r²SCAN-D4": -3.3, "ωB97M(2)": -5.5, "CCSD(T)": -5.3}, "spread_across_methods_in_powers_of_ten": 2.2, "in_ωB97M-V": {"set_by": "the saddle", "ΔH_kJ_per_mol": 163, "log10_of_the_prefactor_of_exp(−ΔH/RT)_per_s": 12.9}}, "300 °C": {"log10_of_the_rate_per_s": {"ωB97M-V": -1.9, "PBE0-D3(BJ)": -1.4, "r²SCAN-D4": -0.3, "ωB97M(2)": -2.2, "CCSD(T)": -2.0}, "spread_across_methods_in_powers_of_ten": 1.8, "in_ωB97M-V": {"set_by": "the saddle", "ΔH_kJ_per_mol": 163, "log10_of_the_prefactor_of_exp(−ΔH/RT)_per_s": 13.0}}, "400 °C": {"log10_of_the_rate_per_s": {"ωB97M-V": 0.4, "PBE0-D3(BJ)": 0.9, "r²SCAN-D4": 1.8, "ωB97M(2)": 0.2, "CCSD(T)": 0.3}, "spread_across_methods_in_powers_of_ten": 1.6, "in_ωB97M-V": {"set_by": "the saddle", "ΔH_kJ_per_mol": 163, "log10_of_the_prefactor_of_exp(−ΔH/RT)_per_s": 13.1}}}, "species": [{"species": "AlMe2(NMe2)", "name": "(dimethylamido)dimethylaluminium", "formula": "C4H12AlN", "spin": "singlet", "starts_relaxed": {"by the learned potential": 24, "by DFT, until clearly higher": 1}, "in_PBE0-D3(BJ)": {"bonds_to_the_centre": [{"ligand": "Me", "count": 2, "distances_Å": {"Al–C": 1.956}, "bond_order": 0.83, "relaxed_force_constant_N_per_m": 228, "ligand's_intrinsic_charge_e": -0.38}, {"ligand": "NMe2", "count": 1, "distances_Å": {"Al–N": 1.781}, "bond_order": 0.92, "relaxed_force_constant_N_per_m": 371, "ligand's_intrinsic_charge_e": -0.38}], "angles_degrees": {"C–Al–C": [125], "C–Al–N": [118]}, "centre's_charge_e": {"intrinsic": 1.14, "Bader": 2.33}, "dipole_moment_D": 0.16, "highest_filled_level_eV": -6.14, "orbital_gap_eV": 5.76, "zero_point_energy_kJ_per_mol": 402.3, "entropy_at_298_K_J_per_mol_K": 404, "strongest_harmonic_infrared_bands_[cm⁻¹,km/mol]": [[712, 111], [756, 134], [1028, 122], [2974, 222], [3003, 107]], "atoms_Å": "Al 0.000 0.000 0.000; C -0.134 -0.514 -1.883; H -1.086 -0.198 -2.318; H 0.654 -0.051 -2.485; H -0.056 -1.595 -2.018; C 0.191 -1.251 1.491; H 1.124 -1.086 2.038; H 0.189 -2.291 1.156; H -0.620 -1.140 2.217; C -0.195 2.778 -0.601; N -0.057 1.737 0.387; C 0.032 2.270 1.723; H 0.660 3.469 -0.586; H -1.098 3.382 -0.433; H -0.261 2.355 -1.605; H -0.861 2.852 1.989; H 0.136 1.467 2.456; H 0.897 2.939 1.836"}}, {"species": "AlHMe2", "name": "hydridodimethylaluminium (DMAH)", "formula": "C2H7Al", "spin": "singlet", "starts_relaxed": {"by the learned potential": 16, "by DFT, until clearly higher": 1}, "in_PBE0-D3(BJ)": {"bonds_to_the_centre": [{"ligand": "H", "count": 1, "distances_Å": {"Al–H": 1.593}, "bond_order": 0.9, "relaxed_force_constant_N_per_m": 203, "ligand's_intrinsic_charge_e": -0.25}, {"ligand": "Me", "count": 2, "distances_Å": {"Al–C": 1.953}, "bond_order": 0.84, "relaxed_force_constant_N_per_m": 229, "ligand's_intrinsic_charge_e": -0.39}], "angles_degrees": {"C–Al–C": [121], "C–Al–H": [119, 120]}, "centre's_charge_e": {"intrinsic": 1.03, "Bader": 2.27}, "dipole_moment_D": 0.67, "highest_filled_level_eV": -7.76, "orbital_gap_eV": 6.87, "zero_point_energy_kJ_per_mol": 201.6, "entropy_at_298_K_J_per_mol_K": 316, "strongest_harmonic_infrared_bands_[cm⁻¹,km/mol]": [[710, 130], [740, 80], [776, 264], [1216, 54], [1884, 245]], "atoms_Å": "Al 0.000 0.000 0.000; H -1.112 -0.915 -0.681; C -0.494 1.126 1.518; H -1.527 1.475 1.458; H 0.158 1.996 1.629; H -0.413 0.551 2.447; C 1.837 -0.031 -0.665; H 2.546 -0.225 0.146; H 2.001 -0.779 -1.443; H 2.112 0.944 -1.080"}}, {"species": "MeN=CH2", "name": "N-methylmethanimine", "formula": "C2H5N", "smiles": "C=NC", "spin": "singlet"}], "run_times": ["search over shapes, conformers and spins, with the learned potential OrbMol-v2, 3 runs (8 to 18 atoms): 14 to 110 s each on 4 vCPUs (AMD EPYC).", "PBE0-D3(BJ) relaxations and vibrations, in the DFT code (18 atoms): 95 s on 8 vCPUs (AMD EPYC).", "single points in four functionals, with PBE0's charges and bond orders, in the DFT code, 2 runs (18 atoms): 59 to 78 s each on 8 vCPUs (AMD EPYC).", "PBE0-D3(BJ) relaxations and vibrations, in the DFT code, 2 runs (8 to 10 atoms): 19 to 34 s each on 4 vCPUs (AMD EPYC).", "single points in four functionals, with PBE0's charges and bond orders, in the DFT code, 2 runs (8 to 10 atoms): 23 to 32 s each on 4 vCPUs (AMD EPYC).", "CCSD(T) in a triple-zeta basis, and MP2 in a quadruple-zeta one, in the DFT code, 2 runs (18 atoms): 129 to 144 s each on 16 vCPUs (AMD EPYC).", "CCSD(T) in a triple-zeta basis, and MP2 in a quadruple-zeta one, in the DFT code, 2 runs (8 to 10 atoms): 6 to 8 s each on 8 vCPUs (AMD EPYC).", "search for the saddle point, with the learned potential OrbMol-v2 (18 atoms): 238 s on 4 vCPUs (AMD EPYC).", "PBE0-D3(BJ) saddle search and vibrations, in the DFT code (18 atoms): 70 s on 8 vCPUs (AMD EPYC)."]}